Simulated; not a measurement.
{"formula": "Hf3TiO8", "space_group": "I-42m", "property": "electric field gradients and quadrupole couplings", "method": {"name": "r²SCAN", "program": "dft", "known_error": "In our tests on 74 crystals, 83 quadrupole couplings of various elements lay typically 10% from the measured ones, and within 25% four times in five, though small ones can be far off."}, "notes": ["The gradients are for atoms at rest. Vzz is the tensor's principal value of largest size. A coupling is the size of eQVzz/h, for the isotope's tabulated quadrupole moment Q (Stone, IAEA, INDC(NDS)-0833, 2021). A site's number counts its element's sites in the structure's order.", "Spin–orbit coupling is left out, which can move the gradients at and beside Hf. In our tests it moved some heavy elements' by next to nothing, and Bi's in Bi₂Se₃ by over half.", "The remaining notes are on the crystal's structure and ground state.", "In a wide-gap oxide of Ti, V, Nb, Ta, Mo or W, the gap in r²SCAN is typically 0 to 15% below the measured edge of absorption, by our tests."], "caution": "Some of these results are doubtful; see the notes after them.", "structure": {"cell": {"a": 5.012, "c": 10.408}, "sites": [["Hf", "2a", 0, 0, 0], ["Hf", "4d", 0, 0.5, 0.25], ["Ti", "2b", 0, 0, 0.5], ["O", "8i", 0.208, 0.208, 0.1572], ["O", "8i", 0.2238, 0.2238, 0.4084]], "relaxed_in": "r²SCAN", "starting_structure": "an ordered model of a disordered alloy, made by putting other elements into a structure from the Materials Project or the Crystallography Open Database and relaxing it with the learned potential PET-OMat"}, "values": {"sites": {"Hf1": {"Vzz_1e21_V_per_m2": -8.74, "asymmetry": 0.0, "isotope": "177Hf", "quadrupole_coupling_size_MHz": 712, "highest_NQR_line_MHz": 153}, "Hf2": {"Vzz_1e21_V_per_m2": 22.1, "asymmetry": 0.0, "isotope": "177Hf", "quadrupole_coupling_size_MHz": 1803, "highest_NQR_line_MHz": 386}, "Ti": {"Vzz_1e21_V_per_m2": 4.76, "asymmetry": 0.0, "Vzz_axis": "along c", "isotope": "49Ti", "quadrupole_coupling_size_MHz": 28.5, "highest_NQR_line_MHz": 6.1}, "O1": {"Vzz_1e21_V_per_m2": -1.67, "asymmetry": 0.72, "isotope": "17O", "quadrupole_coupling_size_MHz": 1.03, "highest_NQR_line_MHz": 0.286}, "O2": {"Vzz_1e21_V_per_m2": -0.75, "asymmetry": 0.81, "isotope": "17O", "quadrupole_coupling_size_MHz": 0.461, "highest_NQR_line_MHz": 0.126}}}, "ground_state": {"method": "r²SCAN", "program": "dft", "energy_above_hull_meV_per_atom": 35, "magnetic_order": "none"}, "notes_on_the_results": {"notes": ["Where the asymmetry is near 1, Vzz's sign and axis say little."]}, "run_times": {"this_property": ["r²SCAN single point with electric field gradients (12 atoms, 288 k-points): 10 s on 4 vCPUs (AMD EPYC)."]}}